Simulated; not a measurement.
{"formula": "MnMoS4", "space_group": "P-6m2", "property": "band gap", "method": {"name": "HSE06, without phonons or spin–orbit coupling", "program": "dft", "known_error": "In our tests on 44 magnetic insulators of 3d metals, HSE06 missed the measured gap, mostly an edge of absorption, by 0.7 eV on average, and was usually too wide."}, "notes": ["Whether the gap is direct is judged in the zone of the magnetic cell, which is 4 times as large as the crystal's primitive cell and folds its bands.", "HSE06 can hold up moments and open a false gap in a compound that is really a metal, as many with one d electron or a mixed valence are.", "The remaining notes are on the crystal's structure and ground state.", "r²SCAN+rVV10 can choose the wrong magnetic order, or give one to a crystal that really has none."], "caution": "The crystal's structure or ground state is in some doubt; see the notes after the results.", "values": {"band_gap_eV": 0.89, "gap_type": "indirect", "least_direct_gap_eV": 1.24}, "structure": {"cell": {"a": 3.198, "c": 12.05}, "sites": [["Mn", "1a", 0, 0, 0], ["Mo", "1d", "1/3", "2/3", 0.5], ["S", "2h", "1/3", "2/3", 0.1168], ["S", "2i", "2/3", "1/3", 0.3716]], "relaxed_in": "r²SCAN+rVV10", "starting_structure": "a calculated one from the Open Quantum Materials Database"}, "ground_state": {"method": "r²SCAN+rVV10", "program": "dft", "energy_above_hull_meV_per_atom": 85, "band_gap_eV": 0.57, "magnetic_order": "antiferromagnetic"}, "notes_on_the_results": {"notes": ["The remaining notes are on the crystal's structure and ground state.", "The crystal's relaxation moved far from the starting structure.", "The crystal's relaxation began in space group Amm2 with 6 atoms in the primitive cell, and ended within 0.03 Å of the higher symmetry of space group P-6m2.", "A non-collinear magnetic order, of which none was calculated, is likely to be lower.", "In its magnetic order, a distortion strains the crystal by up to 0.3% and shifts atoms by up to 0.04 Å, which is averaged out in the structure that is given."]}, "run_times": {"this_property": ["HSE06 single point with band energies (24 atoms, 24 k-points, bands at 7 k-points, spin-polarised): 3.1 min on 16 vCPUs (AMD EPYC).", "HSE06 single point with band energies (24 atoms, 24 k-points, bands at 7 k-points, spin-polarised): 1.9 min on 32 vCPUs (AMD EPYC).", "PBEsol+U single point, 4 runs (24 atoms, 9 k-points, spin-polarised): 16 to 21 s each on 4 vCPUs (AMD EPYC), summing to 77 s.", "PBEsol+U search for the lowest filling of the orbitals (24 atoms, 9 k-points, spin-polarised, light settings): 3.6 min on 4 vCPUs (AMD EPYC).", "Together these used 2.1 vCPU-hours."]}}